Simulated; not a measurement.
{"formula": "LiUTiS4", "space_group": "Imma", "property": "band gap", "method": {"name": "HSE06, without phonons or spin–orbit coupling", "program": "dft", "known_error": "We have no test on such magnets, and in our tests on four magnetic dioxides of actinides HSE06 missed the measured gap by 0.3 eV on average."}, "notes": ["The least direct gap is taken within one spin.", "HSE06's band edges were sought on its k-mesh, at points where the ground state's bands lie at or near their edges, and where its own levels pointed to a narrower gap. So a place that symmetry doesn't fix is usually taken from those bands, and is only rough.", "HSE06 can hold up moments and open a false gap in a compound that is really a metal, as many with one d electron or a mixed valence are.", "HSE06 with spin–orbit coupling isn't set up here for magnets.", "Spin–orbit coupling, which is left out, splits a partly filled f shell, and may change this gap markedly.", "Coordinates of k are in the reciprocal axes of the conventional cell.", "The remaining notes are on the crystal's structure and ground state.", "A partly filled 5f shell has several states in r²SCAN, and a calculation can end in one that is up to 0.1 eV per atom above the lowest, with another gap and another ranking of the magnetic orders.", "The ground state's moments on uranium are the spins alone, without the orbital moments that spin–orbit coupling brings. The real moments on uranium, and their order, may be quite different, or they may vanish.", "r²SCAN puts the filled 5f levels of uranium too high and the empty ones too low, which can close a gap, and then makes its magnetic order unreliable.", "Without a U, r²SCAN can turn an insulating sulfide or selenide with moments into a metal, as r²SCAN did GaV₄S₈ in our tests, though most such metals had no gap in HSE06 either.", "r²SCAN can give a metal moments that are too large, or that the real one lacks, and can choose the wrong order."], "caution": "Some of these results are doubtful; see the notes after them.", "values": {"band_gap_eV": 1.41, "gap_type": "indirect", "valence_top_at": "near k = (0.7, 0.13, 0)", "conduction_bottom_at": "Γ", "least_direct_gap_eV": 1.55, "least_direct_gap_at": "zone-boundary point k = (0, 0, 1)", "band_gap_with_spin_orbit_eV": null}, "structure": {"cell": {"a": 7.261, "b": 8.034, "c": 10.516}, "sites": [["Li", "4e", 0, 0.25, 0.6392], ["U", "4a", 0, 0, 0], ["Ti", "4c", 0.25, 0.25, 0.25], ["S", "8h", 0, 0.0352, 0.2543], ["S", "8i", 0.2467, 0.25, 0.0119]], "relaxed_in": "r²SCAN", "starting_structure": "a calculated one from the Alexandria database"}, "ground_state": {"method": "r²SCAN", "program": "dft", "energy_above_hull_meV_per_atom": 35, "band_gap_eV": 0.0, "band_gap_with_spin_orbit_eV": 0.0, "magnetic_order": "ferromagnetic"}, "notes_on_the_results": {"notes": ["Both edges belong to the majority spin.", "HSE06's state is the lower of two that were found with the d or f orbitals filled differently, by 7 meV per atom.", "The structure was relaxed as a metal's, since r²SCAN leaves it no gap."]}, "run_times": {"this_property": ["HSE06 single point with band energies (14 atoms, 4×4×4 k-mesh, bands at 7 k-points, spin-polarised): 14 min on 16 vCPUs (Intel Xeon).", "HSE06 single point with band energies (14 atoms, 4×4×4 k-mesh, bands at 7 k-points, spin-polarised): 12 min on 32 vCPUs (AMD EPYC).", "PBEsol+U single point, 2 runs (14 atoms, 2×2×2 k-mesh, spin-polarised): 14 to 23 s each on 4 vCPUs (Intel Xeon).", "PBEsol+U search for the lowest filling of the orbitals (14 atoms, 2×2×2 k-mesh, spin-polarised, light settings): 6.9 min on 4 vCPUs (Intel Xeon).", "Together these used 11 vCPU-hours."]}}